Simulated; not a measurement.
{"formula": "Ca2MgGa6", "space_group": "P-3m1", "property": "relaxed structure and formation energy", "method": {"name": "r²SCAN", "program": "dft", "known_error": "On alloys and other crystals with few anions or none in our tests, it missed measured formation enthalpies by 0.05 eV per atom and volumes by 1.5% on average. Its competing phases and elements may have used any of our builds. Put on one zero, their energies agreed within 0.13 meV per atom in nine of ten, but about one magnetic run in fifty ended in another state."}, "notes": ["A learned potential took the relaxation's first steps, and DFT finished it. No distortion of lower symmetry was looked for, except any that an order of spins or orbitals brings, so the crystal may be unstable against one.", "The hull is built from a list of measured and predicted phases of these elements, in the same method. Most of those were relaxed by a learned potential and then loosely by DFT, which in a few left the potential's cell as it was.", "The states at the Fermi level are averaged over about 0.1 eV.", "The formation energy is relative to fcc Ca, hcp Mg and α-Ga.", "Our list of phases has no other structure of this formula, so none was compared."], "structure": {"cell": {"a": 5.951, "c": 5.973}, "sites": [["Ca", "2d", "1/3", "2/3", 0.1442], ["Mg", "1a", 0, 0, 0], ["Ga", "6i", 0.182, 0.818, 0.6563]], "relaxed_in": "r²SCAN", "before_relaxation": {"source": "a calculated one from the Alexandria database", "space_group": "P-3m1", "cell": {"a": 6.027, "c": 6.002}, "sites": [["Ca", "2d", "1/3", "2/3", 0.1464], ["Mg", "1a", 0, 0, 0], ["Ga", "6i", 0.1817, 0.8183, 0.6576]]}}, "values": {"formation_energy_eV_per_atom": -0.394, "energy_above_hull_meV_per_atom": 70, "cohesive_energy_eV_per_atom": 2.94, "band_gap_eV": 0.0, "states_at_fermi_level_per_eV_per_atom": 0.32, "unenhanced_sommerfeld_coefficient_mJ_per_K2_per_mol_of_atoms": 0.75, "density_g_per_cm3": 4.74, "volume_Å3_per_atom": 20.35, "magnetic_order": "none", "dimensions_of_bonding": 3, "is_polar": false, "nearest_neighbours_Å": {"Ga–Ga": 2.65, "Mg–Ga": 2.78, "Ca–Ga": 3.21}, "neighbours": {"Ca": "12 Ga (6 at 3.21, 3 at 3.31 and 3 at 3.43 Å), 3 Mg at 3.54 Å and 3 Ca at 3.84 Å", "Mg": "6 Ga at 2.78 Å and 6 Ca at 3.54 Å [icosahedron]", "Ga": "6 Ga (2 at 2.65, 2 at 2.70 and 2 at 3.25 Å), 1 Mg at 2.78 Å and 4 Ca (2 at 3.21, 1 at 3.31 and 1 at 3.43 Å)"}, "lowest_mixture_of_other_formulas": [{"formula": "CaMgGa4", "space_group": "P-6m2", "share_of_atoms": 0.667, "formation_energy_eV_per_atom": -0.396, "structure_is_from": "OQMD"}, {"formula": "CaGa2", "space_group": "P6_3/mmc", "share_of_atoms": 0.333, "formation_energy_eV_per_atom": -0.601, "structure_is_from": "the Materials Project"}], "energy_above_that_mixture_meV_per_atom": 70}, "notes_on_the_results": {"notes": ["The relaxed crystal is itself among the listed phases, one from Alexandria.", "No moments survive from a start with parallel spins."]}, "run_times": {"relaxation_and_ground_state": ["The learned potential PET-MAD, first guess at the structure, which DFT may not use (9 atoms): 14 s on 4 vCPUs (AMD EPYC).", "r²SCAN single point, 4 runs (9 atoms): from 8 s (180 k-points, light settings) to 15 s (675 k-points) on 4 vCPUs, summing to 45 s.", "r²SCAN relaxation (9 atoms, 180 k-points, 4 steps): 13 s on 4 vCPUs (Intel Xeon).", "r²SCAN relaxation (9 atoms, 675 k-points, 5 steps): 15 s on 16 vCPUs (AMD EPYC).", "r²SCAN single point with band energies (9 atoms, 336 k-points, bands at 177 k-points): 9 s on 16 vCPUs (AMD EPYC).", "Together these used 11 vCPU-minutes."]}}